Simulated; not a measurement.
{"material": "amorphous Al₆₇Si₃₃ oxide", "family": "silicate glasses and oxynitrides", "design": {"base": "Al", "second": "Si", "second_percent": 33, "third": null, "third_percent": 0, "fourth": null, "fourth_percent": 0, "nitrogen": 0}, "nominal_atomic_percent": {"Al": 25.14, "O": 62.48, "Si": 12.38}, "method": "One cell of this glass, which learned potentials quenched from the melt and DFT then relaxed. One cell's values scatter about the glass's. Springs kept the hot anions from pairing. So fast a quench leaves more disorder than a real glass has, and the composition may really crystallise or unmix. VASP then calculated the cells in r²SCAN+rVV10 at one k-point, without spin. A cell counts as relaxed if no force is over 0.15 eV/Å. A learned potential proposes how the ions follow a strain or a field, and directions in which it slides are pinned. That can leave one cell's modulus a fifth too high. The moduli are Voigt's averages, an upper bound. Neighbours are counted within 1.32 times the cation's usual distance to its three nearest anions, and their means are over the cations. The mean bond length averages each kind of bond's median. The formation energy is from the elements' crystals and molecules, whose runs had their own cutoff and k-meshes, with no correction. The electrons' responses are plain r²SCAN's. The spectrum is of independent electrons on a finer mesh, with the empty bands raised by HSE06's shift. Tauc's line is fitted where α is 30,000 to 200,000 per cm, and no gap is given where it ends well below the cells' lowest transitions. The index is at 633 nm, from ε∞ in a finite field, with that spectrum's dispersion.", "check_against_measurements": {"summary": "Against measurements on dense films and bulk glasses of oxides and oxynitrides, this method's mean error, and its root-mean-square error in a change, were: density 1% low and 5% (45 cases); Young's modulus 18% low and 21% (29 cases); index 1% high and 3% (34 cases); dielectric constant κ 3% low and 37% (76 cases); Tauc gap 13% low and 23% (31 cases, and 1 with no value). Over amorphous materials of all sorts, they were 1% high and 2% for 50 bond lengths, and 1% high and 13% for 53 coordination numbers. No formation energy or thermal conductivity was compared.", "properties": {"density": {"bar": "met", "least_change_taken_as_resolved": "12%"}, "Young's modulus": {"bar": "missed, with an error in a change of 21% (23% among films), against a bar of 11% and 64% for predicting no change", "least_change_taken_as_resolved": "26%"}, "refractive index": {"bar": "missed, with an error in a change of 4.1% among films, against a bar of 3.5% and 19% for predicting no change", "least_change_taken_as_resolved": "7%"}, "dielectric constant κ": {"bar": "missed, with an error in a change of 37% (45% among films), against a bar of 15% and 90% for predicting no change", "least_change_taken_as_resolved": "57%"}, "Tauc gap": {"bar": "missed, with an error in a change of 23%, against a bar of 9% and 39% for predicting no change", "least_change_taken_as_resolved": "26%"}, "mean bond length": {"bar": "missed, with an error in a change of 2.7% among films, against a bar of 2% and 22% for predicting no change", "least_change_taken_as_resolved": "4%"}, "mean coordination number": {"bar": "missed, with an error in a change of 13% (15% among films), against a bar of 10% and 69% for predicting no change", "least_change_taken_as_resolved": "17%"}}}, "atoms_in_the_cell": {"Al": 24, "O": 60, "Si": 12}, "density_g_per_cm3": 2.851, "youngs_modulus_gpa": 125.743, "mean_coordination": 4.194, "mean_bond_length_angstrom": 1.732, "formation_energy_ev_per_atom": -3.112, "bulk_modulus_gpa": 89.272, "shear_modulus_gpa": 49.691, "failures": [], "structure_from_the_learned_potential": {"cubic_cell_side_angstrom": 10.445, "positions_angstrom": {"Al": [[8.31, 1.163, 10.13], [7.321, 0.018, 3.522], [2.224, 4.542, 1.966], [1.44, 7.765, 1.295], [6.481, 4.737, 6.928], [9.73, 10.075, 6.151], [2.199, 3.655, 4.95], [5.905, 2.703, 0.577], [0.073, 10.118, 3.022], [9.405, 4.625, 6.342], [8.881, 7.208, 6.958], [4.603, 1.173, 8.311], [10.041, 5.062, 3.435], [3.312, 1.398, 2.167], [5.624, 0.015, 0.756], [1.626, 6.28, 6.889], [6.075, 8.218, 3.325], [7.604, 3.148, 4.456], [8.187, 8.526, 9.22], [3.147, 9.138, 7.216], [6.328, 9.333, 6.519], [4.113, 6.501, 2.538], [0.881, 7.813, 9.045], [2.707, 10.169, 10.205]], "O": [[9.516, 4.416, 1.945], [7.461, 7.316, 10.263], [7.808, 1.9, 8.61], [2.571, 0.797, 3.579], [1.813, 8.07, 7.534], [4.652, 7.344, 4.045], [3.47, 10.251, 8.572], [6.999, 1.193, 0.876], [5.47, 7.279, 1.733], [4.906, 6.549, 9.774], [9.679, 7.933, 8.38], [0.445, 10.354, 4.789], [4.707, 8.345, 6.598], [5.355, 5.75, 6.081], [2.065, 2.627, 1.669], [6.469, 9.439, 4.77], [10.016, 6.806, 3.535], [1.618, 2.652, 8.322], [3.777, 3.099, 4.554], [4.02, 2.545, 7.425], [1.408, 4.597, 0.439], [8.221, 0.483, 6.299], [7.373, 3.672, 0.554], [8.028, 5.599, 6.883], [9.033, 4.22, 4.646], [1.374, 0.807, 0.005], [1.117, 8.982, 2.387], [4.859, 2.315, 2.283], [0.246, 0.514, 7.34], [3.397, 4.77, 8.719], [5.078, 1.488, 9.936], [2.882, 10.264, 5.966], [6.254, 4.023, 3.813], [9.461, 4.794, 9.766], [5.949, 0.57, 7.24], [2.495, 6.504, 1.921], [7.755, 1.606, 3.81], [9.71, 2.387, 0.247], [8.885, 9.41, 3.298], [1.127, 6.005, 8.642], [6.003, 4.442, 8.521], [3.941, 4.755, 2.707], [1.479, 2.098, 5.664], [7.074, 3.007, 6.273], [8.727, 9.988, 9.89], [7.422, 8.364, 7.521], [2.021, 8.561, 10.213], [4.789, 4.073, 0.362], [5.609, 9.072, 10.14], [10.414, 1.208, 2.313], [6.195, 9.726, 2.361], [9.24, 8.377, 5.59], [3.788, 0.059, 1.14], [1.317, 4.456, 3.619], [10.38, 6.086, 6.343], [7.472, 7.256, 3.76], [0.229, 6.973, 0.26], [2.856, 6.683, 5.695], [9.871, 3.102, 6.984], [2.162, 4.428, 6.544]], "Si": [[7.353, 1.565, 7.137], [1.946, 0.604, 4.999], [0.444, 5.493, 10.022], [8.918, 7.87, 3.987], [4.836, 4.95, 9.485], [0.606, 2.065, 7.203], [5.908, 7.544, 0.121], [4.807, 3.535, 3.41], [2.869, 3.577, 7.806], [0.693, 1.809, 1.03], [4.414, 6.955, 5.662], [8.915, 3.894, 0.57]]}}, "structure_relaxed_by_dft": {"cubic_cell_side_angstrom": 10.424, "positions_angstrom": {"Al": [[8.297, 1.16, 10.122], [7.309, 0.016, 3.513], [2.23, 4.533, 1.953], [1.432, 7.75, 1.291], [6.461, 4.72, 6.915], [9.717, 10.041, 6.148], [2.189, 3.642, 4.937], [5.885, 2.708, 0.583], [0.067, 10.106, 3.015], [9.386, 4.613, 6.337], [8.857, 7.19, 6.943], [4.593, 1.173, 8.297], [10.026, 5.05, 3.427], [3.311, 1.394, 2.159], [5.615, 0.019, 0.757], [1.614, 6.272, 6.864], [6.064, 8.201, 3.321], [7.601, 3.141, 4.449], [8.178, 8.51, 9.207], [3.143, 9.12, 7.205], [6.309, 9.312, 6.511], [4.104, 6.49, 2.535], [0.881, 7.798, 9.022], [2.7, 10.146, 10.184]], "O": [[9.5, 4.422, 1.932], [7.462, 7.294, 10.25], [7.795, 1.889, 8.604], [2.565, 0.805, 3.569], [1.81, 8.054, 7.513], [4.646, 7.329, 4.038], [3.461, 10.233, 8.557], [6.985, 1.199, 0.88], [5.457, 7.269, 1.726], [4.9, 6.546, 9.74], [9.663, 7.925, 8.355], [0.441, 10.326, 4.78], [4.695, 8.326, 6.589], [5.329, 5.729, 6.073], [2.071, 2.623, 1.661], [6.461, 9.415, 4.764], [10.008, 6.794, 3.511], [1.611, 2.654, 8.316], [3.775, 3.094, 4.56], [4.011, 2.539, 7.405], [1.407, 4.574, 0.429], [8.217, 0.485, 6.287], [7.344, 3.682, 0.558], [8.001, 5.587, 6.862], [9.026, 4.207, 4.639], [1.367, 0.802, 0.004], [1.114, 8.981, 2.368], [4.854, 2.314, 2.282], [0.256, 0.496, 7.339], [3.392, 4.774, 8.692], [5.065, 1.496, 9.921], [2.886, 10.241, 5.952], [6.252, 4.023, 3.815], [9.436, 4.783, 9.726], [5.938, 0.566, 7.228], [2.488, 6.488, 1.908], [7.743, 1.604, 3.796], [9.686, 2.387, 0.243], [8.864, 9.388, 3.283], [1.13, 5.994, 8.616], [5.994, 4.422, 8.511], [3.934, 4.749, 2.715], [1.472, 2.092, 5.658], [7.064, 3.001, 6.263], [8.722, 9.962, 9.902], [7.405, 8.349, 7.515], [2.027, 8.536, 10.191], [4.759, 4.075, 0.372], [5.613, 9.062, 10.111], [10.39, 1.224, 2.317], [6.181, 9.705, 2.354], [9.215, 8.356, 5.576], [3.782, 0.053, 1.136], [1.314, 4.437, 3.604], [10.35, 6.077, 6.329], [7.454, 7.225, 3.754], [0.223, 6.958, 0.255], [2.836, 6.669, 5.664], [9.841, 3.091, 6.98], [2.146, 4.422, 6.526]], "Si": [[7.343, 1.559, 7.128], [1.941, 0.599, 4.989], [0.444, 5.475, 9.992], [8.9, 7.848, 3.974], [4.824, 4.944, 9.466], [0.601, 2.053, 7.198], [5.905, 7.532, 0.12], [4.805, 3.53, 3.415], [2.859, 3.576, 7.786], [0.691, 1.816, 1.025], [4.395, 6.94, 5.648], [8.889, 3.897, 0.562]]}}, "run_times": ["melt and quench on the learned potential PET-MAD-S 1.6, 4 runs (96 to 101 atoms): 2,805 to 3,543 s each on 4 vCPUs (Intel Xeon).", "r²SCAN+rVV10 relaxation in VASP, 6 runs (96 to 104 atoms): 166 to 323 s each on 16 vCPUs (AMD EPYC, Intel Xeon).", "r²SCAN response to a field in VASP, 4 runs (96 to 104 atoms): 669 to 957 s each on 16 vCPUs (AMD EPYC, Intel Xeon).", "r²SCAN+rVV10 force constants in VASP, 4 runs (96 to 104 atoms): 346 to 507 s each on 16 vCPUs (AMD EPYC).", "r²SCAN+rVV10 elastic constants in VASP, 6 runs (96 to 104 atoms): 519 to 802 s each on 16 vCPUs (AMD EPYC, Intel Xeon).", "HSE06 levels in VASP, 4 runs (96 to 104 atoms): 107 to 150 s each on 16 vCPUs (AMD EPYC, Intel Xeon).", "r²SCAN optical spectrum in VASP, 4 runs (96 to 104 atoms): 304 to 625 s each on 16 vCPUs (AMD EPYC, Intel Xeon).", "r²SCAN response to a field in VASP (again, by damped steps, as the Born charges had missed their sum rule) (101 atoms): 939 s on 16 vCPUs (Intel Xeon).", "melt and quench on the learned potential PET-MAD-S 1.6 (with VASP's single points, to correct its pressure), 2 runs (104 atoms): 7,001 to 7,084 s each on 4 vCPUs (AMD EPYC)."]}